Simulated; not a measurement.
{"formula": "CrGeON", "space_group": "Pmc2_1", "property": "band gap", "method": {"name": "HSE06, without phonons or spin–orbit coupling", "program": "dft", "known_error": "In our tests on 44 magnetic insulators of 3d metals, HSE06 missed the measured gap, mostly an edge of absorption, by 0.7 eV on average, and was usually too wide."}, "notes": ["Whether the gap is direct is judged in the zone of the magnetic cell, which is twice as large as the crystal's primitive cell and folds its bands.", "The remaining notes are on the crystal's structure and ground state.", "r²SCAN can choose the wrong magnetic order, or give one to a crystal that really has none."], "caution": "The crystal's structure or ground state is in some doubt; see the notes after the results.", "values": {"band_gap_eV": 1.35, "gap_type": "indirect", "least_direct_gap_eV": 1.73}, "structure": {"cell": {"a": 3.028, "b": 7.076, "c": 5.067}, "sites": [["Cr", "2a", 0, 0.0302, 0], ["Ge", "2b", 0.5, 0.3608, 0.3675], ["O", "2b", 0.5, 0.416, 0.7098], ["N", "2a", 0, 0.2245, 0.2941]], "relaxed_in": "r²SCAN", "starting_structure": "a calculated one from the Open Quantum Materials Database"}, "ground_state": {"method": "r²SCAN", "program": "dft", "energy_above_hull_meV_per_atom": 569, "band_gap_eV": 0.9, "magnetic_order": "antiferromagnetic"}, "notes_on_the_results": {"notes": ["The remaining notes are on the crystal's structure and ground state.", "The crystal's relaxation moved far from the starting structure."]}, "run_times": {"this_property": ["HSE06 single point with band energies (16 atoms, 36 k-points, bands at 8 k-points, spin-polarised): 50 s on 16 vCPUs (AMD EPYC).", "PBEsol+U single point, 2 runs (16 atoms, 12 k-points, spin-polarised): 9 to 10 s each on 4 vCPUs (AMD EPYC).", "PBEsol+U search for the lowest filling of the orbitals (16 atoms, 12 k-points, spin-polarised, light settings): 11 s on 4 vCPUs (AMD EPYC).", "HSE06 single point (16 atoms, 36 k-points, spin-polarised): 23 s on 16 vCPUs (AMD EPYC).", "Together these used 21 vCPU-minutes."]}}